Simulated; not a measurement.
{"formula": "LaY7O12", "space_group": "C2/c", "property": "point defect", "of": {"defect": "F on O's site", "site": ["O", "8f", 0.1278, 0.3584, 0.0296]}, "method": {"name": "r²SCAN supercell at one k-point, searched from several starting structures in PBEsol, corrected for its size, and set against HSE06's band edges", "program": "VASP 6.6.1, with our DFT code for the band edges and the permittivity, and pydefect 0.10.1 for the correction", "known_error": "Twenty donors' levels were 0.15 eV from measured ones on average, but the seven deeper than 0.1 eV were 0.4 off and the worst 1.4; formation energies were 0.5 eV off for Schottky and Frenkel pairs, nearly all in halides, and a like calculation of neutral oxygen vacancies was 0.8 eV off."}, "notes": ["The remaining notes are on the crystal's structure and ground state.", "The gap in r²SCAN is typically 20 to 30% too narrow, by our tests."], "caution": "Some of these results are doubtful; see the notes after them.", "values": {"host_band_gap_eV": 5.57, "stable_charges": [1, 0], "further_charges_may_be_stable": true, "transition_levels": [{"charges": "+1/0", "above_valence_band_eV": null, "below_conduction_band_eV": null}], "formation_energy_with_fermi_level_at_valence_band_top_eV": {"+1": -3.83, "0": null, "-1": 6.47}, "formation_energy_with_fermi_level_in_mid_gap_eV": -1.04, "growth_for_these_energies": {"favours_the_defect": "most", "chemical_potentials_from_elements_at_0_K_eV": {"F": -6.34, "O": -6.14}, "in_equilibrium_with": ["the phases into which the crystal would decompose, in its place", "elemental La", "solid Y₂O₃ from the Materials Project", "solid LaOF from the Materials Project"]}, "unpaired_electrons": {"+1": 0, "0": 1}}, "structure": {"cell": {"a": 15.083, "b": 10.706, "c": 10.697, "beta": 134.75}, "sites": [["La", "4a", 0, 0, 0], ["Y", "4b", 0, 0.5, 0], ["Y", "4e", 0, 0.2235, 0.25], ["Y", "4e", 0, 0.7151, 0.25], ["Y", "8f", 0.2194, 0.2513, 0.721], ["Y", "8f", 0.2463, 0.4982, 0.5269], ["O", "8f", 0.0967, 0.3718, 0.4577], ["O", "8f", 0.1067, 0.1333, 0.7555], ["O", "8f", 0.1278, 0.3584, 0.0296], ["O", "8f", 0.1333, 0.1453, 0.2381], ["O", "8f", 0.1407, 0.404, 0.7699], ["O", "8f", 0.1463, 0.107, 0.5146]], "relaxed_in": "r²SCAN", "starting_structure": "an ordered model of a disordered alloy, made by putting other elements into a structure from the Materials Project or the Crystallography Open Database and relaxing it with the learned potential PET-OMat"}, "ground_state": {"method": "r²SCAN", "program": "our DFT code", "energy_above_hull_meV_per_atom": 13, "magnetic_order": "none"}, "notes_on_the_results": {"notes": ["Charges from +1 to −1 were calculated, in a supercell of 80 atoms whose images lie 10.7 Å apart. There, at one mean-value k-point, away from Γ, VASP relaxed eleven defect structures with PBEsol, and then, with r²SCAN, the best at each charge that the defect held. A relaxation stops, often at its first step in the second functional, once it is predicted to gain under 4 meV more in the first or 8 meV in the second, and that gain is counted. One that runs out of steps may have up to 50 meV left. The size correction (after Kumagai and Oba) uses a static permittivity of 13.7 to 13.8 by axis. Of three sites it is on the one that is lowest at a charge of +1, by 0.03 and 0.04 eV in PBEsol. Its other charges were started only there, and on another site its levels may differ. Of the six sites that O has, only three were calculated.", "Aligned by the mean electrostatic potential, HSE06's valence-band top lies 0.72 eV below r²SCAN's, and its conduction-band bottom 0.23 eV above r²SCAN's, whose gap is 4.61 eV with the supercell's settings. Unless it is said below, a deep level stays put while those edges move, so its depth changes by that edge's shift.", "It isn't known whether the defect can turn negative.", "At a charge of +1, it has 4 Y at 2.38 to 2.54 Å and 2 O at 2.84 to 2.88 Å, where O had 4 Y at 2.27 to 2.37 Å and 2 O at 2.89 to 2.94 Å. At a charge of 0 the defect has the localised electron. 27% of its orbital is on one Y, with 16% on one La and 28% in all on two more Y nearby. The first Y's 5 bonds to O, of 2.19 to 2.33 Å, change by between −0.01 and +0.07 Å, and its bond to F, of 2.39 Å, lengthens by 0.19 Å. The Y moves 0.20 Å relative to those neighbours.", "These energies put the crystal 13 meV per atom above its competing phases of other formulas, which is within the functional's error, so it is taken as level with them, which narrows the chemical potentials' range or fixes them.", "The following capture's numbers are only for information, and aren't settled, since the energy of one of its two charges isn't. At a charge of 0 the defect can capture a hole from the valence-band top, which frees 4.56 eV. The atoms then move, by 3.0 amu^½ Å in mass-weighted distance, and give 1.21 eV to phonons, so the emission peaks at 3.35 eV. Of that relaxation, 0.30 eV is the correction for the cell's size, mostly for the ions' polarisation beyond it. The motion and its forces are only those within the cell. By the forces that set off that motion, the phonons' mean energy is 48 meV, and so the Huang–Rhys factor is 25. That makes the band 0.57 eV wide at half its height in the cold, and 0.66 eV at 300 K. The two states' parabolas cross 2.3 eV up, which is the classical barrier to capture without light. Any error in HSE06's gap passes into these energies.", "Much of the conduction-band bottom lies on La, whose 4f levels r²SCAN misplaces, so the defect's levels are less sure than usual.", "At a charge of 0 the electron is loosely trapped. In our tests such ones came out up to 1.1 eV deeper than in HSE06, so that charge's energy and levels aren't settled.", "These numbers aren't settled, and are only for information. With the Fermi level at the valence-band top, the formation energy came out at 0.73 eV at a charge of 0. A localised carrier's energy is from an orbital of the distorted cell without it, and moves with its band edge from r²SCAN to HSE06. Counted from the valence-band top, the runs put the level (+1/0) at 4.56 eV.", "F₂ and O₂ are taken as no richer than at 1000 K and 1 bar, and all else is at 0 K. With the Fermi level less than 3.83 eV above the valence-band top its energy is below zero, so it would form until it had pushed the Fermi level back.", "Only the nearest neighbours are listed, so longer bonds may be left out. HSE06 often makes so wide a gap too narrow, by a few tenths of an eV or, in the widest, by over 2 eV, so levels may lie further from one edge or both than is given, and one just inside the true gap may be missed. The edges' error also passes into the formation energies of charged states, and of those with a shallow or localised carrier."]}, "run_times": {"this_property": ["Our DFT code, r²SCAN single point (40 atoms, 24 k-points): 9 s on 16 vCPUs (AMD EPYC).", "Our DFT code, HSE06 single point with band energies (40 atoms, 2×2×2 k-mesh, bands at 3 k-points): 4.6 min on 16 vCPUs (AMD EPYC).", "Our DFT code, r²SCAN single point with band energies (40 atoms, 32 k-points, bands at 4 k-points): 17 s on 16 vCPUs (AMD EPYC).", "Our DFT code, r²SCAN DFPT Γ-point phonons, permittivity and Born charges with their ground state (40 atoms, 24 k-points, further k-points of its own for the field's response): 3.0 min on 16 vCPUs (AMD EPYC).", "pydefect, finite-size charge corrections, 14 runs: 2 to 3 s each on 4 vCPUs, summing to 36 s.", "Its runs, timed or not, include those on the perfect crystal, and any on an element, but not those behind its hull of competing phases."]}}